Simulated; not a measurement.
{"material": "amorphous SiO₂/largely crystalline HfO₂ with an oxide layer of 75% Ta and 25% Ba", "family": "dipole layers between amorphous silica and largely crystalline hafnia", "design": {"dopant": "Ta", "codopant": "Ba", "share": 25}, "added_cations_1e14_per_cm2": {"Ba": 1.81, "Ta": 5.44}, "method": "Learned potentials made this structure. NEP89 quenched the two films, and PET-MAD relaxed them, and then, with every mass set to 25 u, melted the middle of the stack at 5000 K, held it at 3200 K for 4.5 ps, cooled it to 1400 K in 9 ps and then to 100 K, and relaxed it. r²SCAN at 500 eV (PAW, Γ point, dipole correction) then relaxed it for up to 12 steps, towards 0.12 eV/Å. Atoms tagged 0 stayed where the potentials put them, and those tagged 2 moved as one body. The undoped stacks' and crystalline oxides' values were calculated beforehand in the DFT code, with the same PAW files. A threshold shift is the vacuum step of a blank, which is the same stack with a layer of HfO₂, less this stack's.", "check_against_measurements": "This method missed its check: for six elements, differences between mean shifts were 0.32 V off, where 0.25 was allowed and predicting no change gives 0.44. That supports a large change's direction, and not its size. The other quantities are unchecked. No measured shift was compared for Ba.", "limits": "There is no silicon channel, gate metal or fixed charge, and the layer was put at the interface by hand. The potentials have no explicit long-range electrostatics. PET-MAD's energies favour large dipoles more than r²SCAN's do, so it probably exaggerates differences between layers. The slab's free faces can set its gap. The melt's height is fixed by an assumed volume for each oxide, which the added thickness mostly repeats.", "note": "This is one small glass. Its step scatters from glass to glass by 0.6 to 1.2 V, depending on the layer, so only the mean of many is a prediction. A state's shares are as the DFT code divides it among the atoms, and another division would give other shares.", "zero_of_the_shifts": "The blank only adds HfO₂ to HfO₂, which should shift nothing, yet its vacuum step lies 0.26 ± 0.05 V from that of the stack with no layer, for an unknown cause. So the zero of these shifts is unsure by about that much, and those from the blank were mostly more negative than the measured ones.", "threshold_shift_of_all_cells_V": {"mean": -0.51, "standard_error": 0.082, "cells": 127, "mean_from_the_stack_with_no_layer": -0.246}, "r2SCAN": {"vacuum_step_hafnia_less_silica_eV": -0.959, "slab_gap_eV": 3.877, "highest_filled_state_shares": {"O": 0.95, "Si": 0.0, "Hf": 0.05, "Ba": 0.0, "Ta": 0.0}, "lowest_empty_state_shares": {"O": 0.39, "Si": 0.02, "Hf": 0.01, "Ba": 0.01, "Ta": 0.59}, "threshold_shift_V": -0.743, "largest_force_left_eV_per_angstrom": 1.35, "dopants": {"Ba": {"effective_coordination_number": 7.03, "oxygen_bond_angstrom": 2.751, "share_of_its_oxygens_on_Si": 0.18, "share_of_its_oxygens_on_Hf": 0.59}, "Ta": {"effective_coordination_number": 4.61, "oxygen_bond_angstrom": 1.917, "share_of_its_oxygens_on_Si": 0.39, "share_of_its_oxygens_on_Hf": 0.26}}, "Si_O_Si_bridges": 43, "oxygens_on_one_Si": 10, "O_O_bonds": 0}, "structure_from_the_learned_potentials": {"cell_angstrom": [10.5, 10.5, 30.0], "elements": "O O O O O Si Si Si Si O Si Si O O O O O O O O Si Si O O Si Si O O O O Si O O Si Si O O Si O O Si Si Si Si O Si O O O O O O Si Si O O O Si O O O O O Si O O O O O Si O O Hf O Hf Hf Hf Hf O O O O O O O O O O O Hf O O O O O O O O O O O O O O Hf Hf Hf O O O O O Hf Hf Hf O O O O O Hf Hf Hf Hf Hf Hf O Hf O Hf Hf O O O O O Hf Hf O O Hf O O O O Ba O O O O Ba O O O Ta O Ta O O Ta O O Ta O O Ta O Ta O", "tags": "0110100111100100111001010110001111000011111110111000011100000000001110012211112111212112212221211212122112122121212112121221222211221111212221121111111111111111111111111", "positions_angstrom": [[1.5, 6.109, 8.742], [2.675, 1.907, 12.399], [8.942, 8.625, 10.982], [9.453, 1.032, 5.415], [1.29, 9.545, 14.627], [4.208, 8.184, 6.42], [9.647, 2.476, 6.21], [8.708, 6.982, 11.031], [10.205, 9.616, 10.555], [4.216, 9.373, 11.03], [7.588, 4.49, 9.739], [3.072, 6.487, 8.609], [7.533, 4.379, 8.112], [0.234, 2.426, 11.641], [8.498, 3.562, 5.797], [2.8, 2.696, 7.734], [2.104, 1.476, 9.952], [2.962, 0.128, 16.386], [4.815, 6.896, 12.349], [9.347, 2.106, 7.773], [7.524, 4.675, 6.525], [9.271, 3.081, 11.633], [7.769, 8.031, 7.854], [5.711, 5.688, 14.601], [6.704, 9.218, 7.884], [0.317, 7.148, 9.063], [7.53, 6.054, 10.311], [3.265, 4.152, 5.65], [8.193, 6.123, 6.141], [9.105, 8.671, 5.614], [3.909, 2.726, 13.116], [1.071, 1.488, 15.098], [0.745, 10.399, 11.574], [1.397, 0.086, 15.859], [9.963, 10.041, 5.927], [0.976, 9.902, 5.407], [5.645, 8.907, 6.699], [2.952, 1.328, 8.599], [6.192, 0.766, 10.711], [8.987, 3.803, 10.211], [4.498, 5.784, 13.511], [3.808, 7.813, 11.417], [1.455, 1.394, 11.432], [6.485, 2.195, 11.408], [10.016, 6.416, 10.255], [2.338, 2.895, 6.178], [9.412, 0.382, 9.865], [3.558, 6.879, 10.114], [8.68, 6.713, 12.62], [3.351, 7.867, 7.774], [0.69, 3.065, 6.046], [9.98, 10.101, 7.549], [4.397, 5.188, 6.288], [5.136, 10.276, 10.015], [5.931, 9.09, 9.277], [3.173, 6.217, 14.358], [5.934, 4.643, 6.085], [2.359, 10.478, 6.022], [3.961, 5.355, 7.857], [3.424, 9.337, 5.6], [2.252, 0.192, 7.655], [2.692, 1.472, 5.428], [4.458, 0.77, 8.863], [8.807, 7.499, 6.747], [10.143, 7.243, 7.61], [4.354, 6.725, 5.674], [0.65, 8.647, 9.626], [8.012, 2.105, 11.965], [6.432, 3.526, 10.421], [9.003, 0.622, 8.33], [7.481, 0.161, 7.901], [2.496, 8.011, 12.374], [3.932, 5.019, 24.164], [5.082, 3.268, 24.589], [8.181, 8.527, 20.424], [5.384, 3.081, 19.122], [0.276, 6.802, 19.38], [0.288, 10.249, 19.14], [10.332, 3.278, 24.593], [1.511, 10.248, 20.926], [4.08, 6.828, 20.615], [7.354, 8.043, 15.84], [2.64, 3.276, 24.539], [9.532, 8.428, 18.868], [5.403, 5.019, 22.775], [5.072, 3.046, 17.063], [9.344, 6.797, 20.832], [5.402, 8.521, 22.772], [10.329, 10.277, 24.588], [5.47, 10.264, 19.28], [7.887, 10.275, 24.538], [7.929, 8.525, 22.581], [5.403, 1.522, 22.77], [4.027, 3.219, 20.643], [2.637, 10.273, 24.535], [9.292, 10.266, 20.601], [0.779, 3.41, 17.288], [2.681, 1.528, 22.58], [1.534, 3.326, 20.898], [2.68, 8.526, 22.576], [6.772, 1.423, 18.912], [5.079, 10.272, 24.585], [5.077, 6.77, 24.587], [0.483, 4.464, 14.686], [5.512, 6.89, 19.069], [1.268, 10.278, 23.062], [2.873, 1.469, 20.482], [7.93, 5.024, 22.583], [10.328, 6.774, 24.589], [4.055, 8.738, 14.721], [7.885, 6.778, 24.538], [5.291, 10.209, 17.102], [6.521, 3.272, 23.063], [8.179, 1.511, 20.409], [1.271, 3.278, 23.064], [6.749, 8.622, 18.982], [6.8, 6.634, 20.743], [7.932, 1.527, 22.582], [6.783, 10.295, 20.934], [7.889, 3.275, 24.54], [3.03, 5.052, 20.468], [3.93, 8.521, 24.161], [9.18, 8.524, 24.166], [8.263, 5.042, 20.484], [6.517, 6.771, 23.064], [9.183, 5.024, 24.167], [2.636, 6.776, 24.531], [3.935, 1.521, 24.164], [1.543, 6.786, 20.979], [0.267, 3.218, 19.276], [6.518, 10.273, 23.063], [0.152, 8.526, 22.776], [4.577, 5.001, 18.94], [6.786, 3.46, 20.63], [4.051, 10.223, 20.745], [6.153, 1.19, 15.169], [9.184, 1.527, 24.167], [2.885, 8.525, 20.476], [0.153, 1.53, 22.776], [2.681, 5.021, 22.578], [1.266, 6.775, 23.06], [1.502, 8.497, 19.031], [9.521, 1.563, 18.859], [0.151, 5.026, 22.774], [3.992, 4.344, 12.907], [8.057, 0.016, 16.534], [4.222, 1.419, 18.902], [8.45, 5.567, 15.358], [7.017, 5.873, 17.954], [3.743, 2.408, 14.71], [3.021, 4.928, 16.611], [5.346, 2.258, 12.545], [9.658, 5.05, 18.993], [2.348, 7.794, 16.383], [9.605, 5.667, 13.93], [1.747, 5.251, 18.948], [0.034, 2.93, 15.679], [9.291, 3.252, 20.763], [0.335, 10.323, 17.036], [3.988, 8.704, 16.551], [9.262, 4.185, 12.805], [5.006, 7.055, 16.898], [6.812, 6.388, 16.102], [8.837, 2.426, 15.816], [4.177, 8.576, 18.764], [4.708, 1.454, 16.116], [0.46, 6.994, 14.15], [2.141, 7.896, 14.246], [1.506, 1.478, 19.055]]}, "structure_after_r2SCAN": {"cell_angstrom": [10.5, 10.5, 30.0], "elements": "O O O O O Si Si Si Si O Si Si O O O O O O O O Si Si O O Si Si O O O O Si O O Si Si O O Si O O Si Si Si Si O Si O O O O O O Si Si O O O Si O O O O O Si O O O O O Si O O Hf O Hf Hf Hf Hf O O O O O O O O O O O Hf O O O O O O O O O O O O O O Hf Hf Hf O O O O O Hf Hf Hf O O O O O Hf Hf Hf Hf Hf Hf O Hf O Hf Hf O O O O O Hf Hf O O Hf O O O O Ba O O O O Ba O O O Ta O Ta O O Ta O O Ta O O Ta O Ta O", "tags": "0110100111100100111001010110001111000011111110111000011100000000001110012211112111212112212221211212122112122121212112121221222211221111212221121111111111111111111111111", "positions_angstrom": [[1.5, 6.109, 8.742], [2.522, 1.988, 12.33], [8.908, 8.574, 11.029], [9.453, 1.032, 5.415], [1.057, 9.738, 14.424], [4.208, 8.184, 6.42], [9.647, 2.476, 6.21], [8.601, 6.942, 10.937], [10.148, 9.584, 10.568], [4.166, 9.398, 10.997], [7.485, 4.521, 9.739], [3.072, 6.487, 8.609], [7.533, 4.379, 8.112], [0.075, 2.392, 11.528], [8.498, 3.562, 5.797], [2.8, 2.696, 7.734], [2.042, 1.454, 9.915], [2.615, 0.303, 16.239], [4.682, 6.984, 12.365], [9.347, 2.106, 7.773], [7.524, 4.675, 6.525], [9.162, 3.111, 11.782], [7.769, 8.031, 7.854], [5.429, 5.735, 14.621], [6.704, 9.218, 7.884], [0.298, 7.13, 9.06], [7.385, 6.119, 10.16], [3.265, 4.152, 5.65], [8.193, 6.123, 6.141], [9.105, 8.671, 5.614], [3.721, 2.824, 13.056], [0.754, 1.686, 14.849], [0.675, 10.4, 11.561], [1.076, 0.299, 15.65], [9.963, 10.041, 5.927], [0.976, 9.902, 5.407], [5.645, 8.907, 6.699], [2.952, 1.328, 8.599], [6.136, 0.782, 10.765], [8.848, 3.963, 10.441], [4.265, 5.872, 13.482], [3.71, 7.866, 11.381], [1.342, 1.406, 11.375], [6.355, 2.24, 11.426], [9.925, 6.386, 10.186], [2.338, 2.895, 6.178], [9.344, 0.334, 9.867], [3.549, 6.885, 10.104], [8.477, 6.461, 12.467], [3.351, 7.867, 7.774], [0.69, 3.065, 6.046], [9.98, 10.101, 7.549], [4.397, 5.188, 6.288], [5.124, 10.284, 10.02], [5.945, 9.111, 9.289], [2.894, 6.359, 14.213], [5.934, 4.643, 6.085], [2.359, 10.478, 6.022], [3.961, 5.355, 7.857], [3.424, 9.337, 5.6], [2.252, 0.192, 7.655], [2.692, 1.472, 5.428], [4.458, 0.77, 8.863], [8.807, 7.499, 6.747], [10.143, 7.243, 7.61], [4.354, 6.725, 5.674], [0.604, 8.623, 9.647], [7.857, 2.173, 12.05], [6.332, 3.522, 10.372], [9.003, 0.622, 8.33], [7.481, 0.161, 7.901], [2.325, 8.086, 12.218], [3.428, 5.278, 23.917], [4.578, 3.527, 24.342], [7.711, 8.792, 20.205], [4.91, 3.351, 18.928], [-0.219, 7.05, 19.108], [-0.185, 10.502, 18.909], [9.828, 3.536, 24.346], [1.022, 10.491, 20.67], [3.557, 7.078, 20.437], [7.033, 8.069, 15.812], [2.136, 3.534, 24.293], [9.038, 8.713, 18.612], [4.898, 5.278, 22.528], [4.7, 3.383, 16.892], [8.829, 7.035, 20.532], [4.897, 8.78, 22.526], [9.824, 10.536, 24.341], [5.019, 10.5, 19.074], [7.383, 10.534, 24.291], [7.425, 8.784, 22.334], [4.899, 1.781, 22.523], [3.524, 3.433, 20.404], [2.133, 10.531, 24.288], [8.819, 10.517, 20.382], [0.27, 3.452, 17.027], [2.177, 1.786, 22.334], [1.03, 3.586, 20.644], [2.175, 8.785, 22.329], [6.296, 1.673, 18.698], [4.575, 10.53, 24.338], [4.573, 7.028, 24.341], [0.416, 4.943, 14.901], [5.005, 7.107, 18.97], [0.763, 10.536, 22.816], [2.397, 1.708, 20.233], [7.426, 5.282, 22.336], [9.824, 7.033, 24.342], [3.757, 8.911, 14.565], [7.381, 7.037, 24.292], [4.948, 10.349, 16.924], [6.017, 3.53, 22.816], [7.707, 1.766, 20.175], [0.767, 3.537, 22.818], [6.26, 8.825, 18.801], [6.284, 6.915, 20.597], [7.428, 1.786, 22.335], [6.309, 10.55, 20.7], [7.385, 3.534, 24.293], [2.498, 5.282, 20.241], [3.426, 8.779, 23.914], [8.676, 8.783, 23.919], [7.72, 5.319, 20.136], [6.013, 7.03, 22.817], [8.679, 5.283, 23.92], [2.132, 7.035, 24.284], [3.431, 1.78, 23.917], [1.028, 7.028, 20.717], [-0.234, 3.465, 19.011], [6.014, 10.532, 22.816], [-0.352, 8.785, 22.529], [4.042, 5.252, 18.771], [6.281, 3.709, 20.43], [3.564, 10.485, 20.496], [5.823, 1.479, 15.17], [8.68, 1.785, 23.92], [2.375, 8.778, 20.241], [-0.351, 1.789, 22.53], [2.177, 5.28, 22.332], [0.762, 7.034, 22.813], [1.026, 8.736, 18.773], [9.048, 1.773, 18.628], [-0.353, 5.284, 22.527], [3.801, 4.441, 12.832], [7.699, 0.142, 16.308], [3.764, 1.657, 18.573], [8.208, 5.712, 15.371], [6.609, 5.911, 18.054], [3.435, 2.552, 14.636], [2.534, 5.09, 16.445], [5.165, 2.347, 12.503], [9.192, 5.299, 18.701], [2.015, 7.938, 16.167], [9.434, 5.803, 13.98], [1.239, 5.465, 18.693], [-0.347, 3.123, 15.328], [8.772, 3.536, 20.457], [-0.037, 10.54, 16.781], [3.653, 8.876, 16.4], [9.343, 3.966, 13.173], [4.692, 7.23, 16.791], [6.504, 6.43, 16.123], [8.503, 2.533, 15.531], [3.697, 8.798, 18.566], [4.359, 1.688, 16.103], [0.12, 7.296, 13.928], [1.88, 8.07, 14.082], [1.044, 1.723, 18.819]]}, "run_times": ["melt and quench of 2 cells with the learned potential PET-MAD, 64 runs (169 atoms): 2,035 to 5,130 s each on 4 vCPUs (AMD EPYC, Intel Xeon).", "r²SCAN relaxation, 128 runs (169 atoms): 124 to 1,449 s each on 16 vCPUs (AMD EPYC, Intel Xeon).", "HSE06 single point, 4 runs (169 atoms): 440 to 736 s each on 16 vCPUs (AMD EPYC, Intel Xeon)."]}